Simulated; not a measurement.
{"material": "amorphous Bi₅₆Si₃₉Zr₅ oxide", "family": "optical oxide films and glasses", "design": {"base": "Bi", "second": "Zr", "second_percent": 5, "third": "Si", "third_percent": 39, "fourth": null, "fourth_percent": 0}, "nominal_atomic_percent": {"Bi": 20.59, "O": 63.24, "Si": 14.34, "Zr": 1.84}, "method": "One cell of this glass, which learned potentials quenched from the melt and DFT then relaxed. One cell's values scatter about the glass's. Springs kept the hot anions from pairing. So fast a quench leaves more disorder than a real glass has, and the composition may really crystallise or unmix. VASP then calculated the cells in r²SCAN+rVV10 at one k-point, without spin. A cell counts as relaxed if no force is over 0.15 eV/Å. A learned potential proposes how the ions follow a strain or a field, and directions in which it slides are pinned. That can leave one cell's modulus a fifth too high. The moduli are Voigt's averages, an upper bound. Neighbours are counted within 1.32 times the cation's usual distance to its three nearest anions, and their means are over the cations. The mean bond length averages each kind of bond's median. The formation energy is from the elements' crystals and molecules, whose runs had their own cutoff and k-meshes, with no correction. The electrons' responses are plain r²SCAN's. The spectrum is of independent electrons on a finer mesh, with the empty bands raised by HSE06's shift. Tauc's line is fitted where α is 30,000 to 200,000 per cm, and no gap is given where it ends well below the cells' lowest transitions. The index is at 633 nm, from ε∞ in a finite field, with that spectrum's dispersion.", "check_against_measurements": {"summary": "Against measurements on dense films and bulk glasses of oxides and oxynitrides, this method's mean error, and its root-mean-square error in a change, were: density 1% low and 5% (45 cases); Young's modulus 18% low and 21% (29 cases); index 1% high and 3% (34 cases); dielectric constant κ 3% low and 37% (76 cases); Tauc gap 13% low and 23% (31 cases, and 1 with no value). Over amorphous materials of all sorts, they were 1% high and 2% for 50 bond lengths, and 1% high and 13% for 53 coordination numbers. No formation energy or thermal conductivity was compared.", "properties": {"density": {"bar": "met", "least_change_taken_as_resolved": "12%"}, "Young's modulus": {"bar": "missed, with an error in a change of 21% (23% among films), against a bar of 11% and 64% for predicting no change", "least_change_taken_as_resolved": "26%"}, "refractive index": {"bar": "missed, with an error in a change of 4.1% among films, against a bar of 3.5% and 19% for predicting no change", "least_change_taken_as_resolved": "7%"}, "dielectric constant κ": {"bar": "missed, with an error in a change of 37% (45% among films), against a bar of 15% and 90% for predicting no change", "least_change_taken_as_resolved": "57%"}, "Tauc gap": {"bar": "missed, with an error in a change of 23%, against a bar of 9% and 39% for predicting no change", "least_change_taken_as_resolved": "26%"}, "mean bond length": {"bar": "missed, with an error in a change of 2.7% among films, against a bar of 2% and 22% for predicting no change", "least_change_taken_as_resolved": "4%"}, "mean coordination number": {"bar": "missed, with an error in a change of 13% (15% among films), against a bar of 10% and 69% for predicting no change", "least_change_taken_as_resolved": "17%"}}}, "atoms_in_the_cell": {"Bi": 20, "O": 62, "Si": 14, "Zr": 2}, "density_g_per_cm3": 6.06, "youngs_modulus_gpa": 49.45, "mean_coordination": 4.778, "mean_bond_length_angstrom": 2.059, "formation_energy_ev_per_atom": -2.159, "bulk_modulus_gpa": 30.913, "shear_modulus_gpa": 20.046, "failures": [], "structure_from_the_learned_potential": {"cubic_cell_side_angstrom": 11.836, "positions_angstrom": {"Bi": [[6.567, 4.309, 6.048], [3.471, 10.403, 6.712], [6.111, 0.749, 1.263], [3.268, 2.216, 6.827], [7.49, 7.604, 10.122], [2.03, 6.179, 5.423], [1.166, 4.469, 8.825], [6.524, 9.643, 4.488], [11.404, 3.387, 5.748], [9.94, 10.894, 4.335], [11.381, 6.827, 10.146], [2.643, 2.342, 0.043], [3.191, 10.535, 1.17], [0.029, 4.929, 2.622], [4.189, 7.078, 10.433], [8.924, 6.356, 4.539], [5.926, 4.5, 0.821], [1.809, 10.679, 9.827], [10.124, 11.29, 0.376], [5.529, 10.563, 9.769]], "O": [[3.749, 9.744, 8.806], [1.25, 10.841, 7.142], [8.178, 3.505, 1.564], [9.662, 9.6, 8.046], [5.52, 11.038, 5.751], [0.233, 1.43, 7.91], [7.46, 5.933, 0.425], [8.889, 10.194, 1.703], [2.52, 9.405, 11.367], [7.072, 3.185, 11.137], [9.328, 9.954, 10.657], [11.008, 5.2, 4.601], [7.063, 9.139, 8.529], [4.254, 8.904, 2.013], [9.495, 6.285, 8.947], [11.787, 9.356, 9.716], [9.427, 5.692, 2.5], [5.949, 6.399, 9.477], [8.635, 8.27, 3.396], [7.319, 1.91, 6.324], [5.657, 8.739, 10.756], [2.113, 0.37, 11.535], [8.341, 3.933, 9.084], [9.539, 2.506, 3.591], [10.721, 4.251, 7.739], [3.349, 2.629, 9.886], [1.741, 5.761, 3.427], [6.84, 2.175, 3.267], [10.834, 0.367, 2.794], [4.462, 4.683, 11.05], [7.191, 1.578, 8.993], [9.268, 7.641, 0.835], [5.49, 6.846, 3.095], [4.834, 8.33, 5.226], [8.796, 0.987, 0.069], [5.629, 3.611, 8.855], [10.808, 2.507, 1.201], [6.615, 6.376, 5.349], [4.544, 2.174, 0.943], [5.395, 11.754, 3.048], [4.695, 2.151, 5.311], [7.811, 11.392, 7.538], [9.884, 5.059, 11.802], [0.768, 5.183, 10.775], [0.686, 6.472, 8.414], [1.659, 1.277, 5.774], [10.62, 2.394, 10.088], [4.941, 6.718, 0.617], [4.879, 11.197, 0.042], [10.738, 11.697, 9.426], [3.359, 5.026, 8.712], [11.046, 0.223, 5.768], [0.246, 2.846, 3.398], [8.445, 5.033, 6.751], [1.473, 4.277, 6.13], [9.5, 1.572, 7.788], [7.773, 4.356, 4.196], [6.826, 8.514, 1.506], [8.042, 9.193, 6.011], [4.1, 5.721, 5.173], [8.008, 11.624, 4.457], [3.8, 0.374, 7.675]], "Si": [[4.212, 3.993, 9.604], [10.851, 1.983, 2.733], [5.362, 7.796, 1.758], [8.127, 9.799, 7.492], [0.583, 0.373, 6.615], [9.292, 4.899, 8.137], [10.372, 10.093, 9.42], [10.715, 1.387, 8.844], [7.023, 3.101, 9.528], [8.42, 8.645, 1.836], [7.953, 1.152, 7.6], [5.181, 6.846, 4.713], [8.112, 3.143, 3.13], [8.999, 5.986, 0.948]], "Zr": [[9.385, 2.943, 11.682], [6.138, 0.901, 4.743]]}}, "structure_relaxed_by_dft": {"cubic_cell_side_angstrom": 11.635, "positions_angstrom": {"Bi": [[6.316, 4.25, 6.023], [3.348, 10.125, 6.445], [6.024, 0.799, 1.157], [3.119, 2.083, 6.793], [7.323, 7.494, 9.99], [2.041, 6.012, 5.579], [1.126, 4.332, 8.748], [6.351, 9.508, 4.286], [11.095, 3.272, 5.69], [9.72, 10.592, 4.165], [11.273, 6.731, 10.143], [2.506, 2.363, 0.002], [3.13, 10.44, 1.121], [0.051, 4.922, 2.652], [4.003, 7.072, 10.166], [8.745, 6.308, 4.597], [5.706, 4.47, 0.851], [1.801, 10.485, 9.557], [10.064, 11.152, 0.327], [5.377, 10.423, 9.39]], "O": [[3.664, 9.338, 8.496], [1.072, 10.461, 7.057], [8.106, 3.545, 1.535], [9.547, 9.334, 7.857], [5.4, 10.858, 5.677], [0.317, 1.376, 7.688], [7.34, 5.841, 0.394], [8.814, 10.081, 1.69], [2.543, 9.202, 11.134], [6.824, 3.021, 11.034], [9.144, 9.784, 10.46], [10.809, 5.13, 4.643], [6.924, 8.983, 8.301], [4.2, 8.836, 2.057], [9.336, 6.228, 8.941], [11.615, 9.158, 9.598], [9.326, 5.656, 2.52], [5.791, 6.305, 9.25], [8.47, 8.172, 3.331], [7.207, 1.918, 6.173], [5.486, 8.657, 10.545], [1.903, 0.383, 11.323], [8.313, 3.816, 9.197], [9.375, 2.444, 3.55], [10.566, 4.207, 7.701], [3.327, 2.543, 9.64], [1.658, 5.915, 3.539], [6.677, 2.201, 3.159], [10.673, 0.334, 2.676], [4.315, 4.607, 10.834], [7.095, 1.501, 8.83], [9.17, 7.539, 0.794], [5.458, 6.751, 3.046], [4.57, 8.185, 5.135], [8.674, 1.014, 0.018], [5.605, 3.57, 8.653], [10.695, 2.515, 1.17], [6.503, 6.362, 5.355], [4.393, 2.197, 0.986], [5.267, 11.53, 2.958], [4.591, 2.194, 5.285], [7.795, 11.195, 7.308], [9.818, 5.024, 11.614], [0.947, 5.097, 10.737], [0.716, 6.372, 8.344], [1.769, 0.919, 5.594], [10.636, 2.358, 9.936], [4.781, 6.644, 0.585], [4.749, 11.135, 11.532], [10.586, 11.475, 9.212], [3.32, 4.901, 8.39], [10.802, 0.192, 5.607], [0.274, 2.791, 3.424], [8.228, 4.915, 6.806], [1.446, 4.031, 6.091], [9.396, 1.639, 7.643], [7.631, 4.333, 4.183], [6.719, 8.424, 1.4], [7.962, 9.014, 5.789], [4.093, 5.504, 5.097], [7.801, 11.387, 4.274], [3.698, 0.201, 7.674]], "Si": [[4.159, 3.941, 9.37], [10.703, 1.953, 2.689], [5.26, 7.707, 1.709], [8.029, 9.589, 7.282], [0.551, 0.218, 6.438], [9.14, 4.836, 8.142], [10.201, 9.874, 9.234], [10.624, 1.376, 8.672], [6.911, 2.996, 9.434], [8.305, 8.54, 1.766], [7.872, 1.148, 7.422], [5.071, 6.737, 4.653], [7.976, 3.151, 3.089], [8.87, 5.892, 0.962]], "Zr": [[9.258, 2.957, 11.439], [5.966, 0.925, 4.632]]}}, "run_times": ["melt and quench on the learned potential PET-MAD-S 1.6 (with VASP's single points, to correct its pressure), 6 runs (98 to 103 atoms): 7,992 to 8,817 s each on 4 vCPUs (AMD EPYC).", "r²SCAN+rVV10 relaxation in VASP, 6 runs (98 to 103 atoms): 423 to 1,678 s each on 16 vCPUs (AMD EPYC, Intel Xeon).", "r²SCAN response to a field in VASP, 4 runs (98 to 103 atoms): 789 to 1,918 s each on 16 vCPUs (AMD EPYC, Intel Xeon).", "r²SCAN response to a field in VASP (again, by damped steps, as the Born charges had missed their sum rule), with no result: 3,203 s on 16 vCPUs (AMD EPYC).", "r²SCAN+rVV10 force constants in VASP, 4 runs (98 to 103 atoms): 611 to 749 s each on 16 vCPUs (AMD EPYC).", "r²SCAN+rVV10 elastic constants in VASP, 6 runs (98 to 103 atoms): 673 to 3,742 s each on 16 vCPUs (AMD EPYC, Intel Xeon).", "HSE06 levels in VASP, 4 runs (98 to 103 atoms): 207 to 325 s each on 16 vCPUs (AMD EPYC, Intel Xeon).", "r²SCAN optical spectrum in VASP, 4 runs (98 to 103 atoms): 563 to 760 s each on 16 vCPUs (AMD EPYC).", "r²SCAN response to a field in VASP (again, by damped steps, as the Born charges had missed their sum rule), 3 runs (98 to 103 atoms): 1,310 to 2,307 s each on 16 vCPUs (AMD EPYC, Intel Xeon)."]}